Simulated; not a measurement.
{"formula": "NiRh4", "space_group": "I4/m", "property": "barrier to an atom's migration", "of": {"atom": "Rh", "mechanism": "interstitial", "path": "the easiest"}, "method": {"name": "a search for hops in the learned potential PET-OMat, which gave no path to be calculated in r²SCAN", "program": "UPET 0.3.1 and ASE 3.30", "known_error": "For self-interstitials in our tests, plain r²SCAN was within 0.06 eV of the measured barrier in four pure metals, and 0.8 eV above it in platinum."}, "notes": ["The search ran in the learned potential PET-OMat, in a supercell of 80 atoms that repeats every 11.3 Å, with the crystal's lattice held. The interstitial and its saddles were then relaxed again in a cell of 320 atoms (16.8 Å), whose energies are given.", "Within one search, any second potential only recalculates the energies, with no atom moved, and its figures aren't given here.", "The remaining notes are on the crystal's structure and ground state.", "r²SCAN can give a metal moments that are too large, or that the real one lacks, and can choose the wrong order."], "caution": "Some of these results are doubtful; see the notes after them.", "values": {"barrier_eV": null}, "structure": {"cell": {"a": 5.938, "c": 3.744}, "sites": [["Ni", "2a", 0, 0, 0], ["Rh", "8h", 0.2023, 0.3984, 0]], "relaxed_in": "r²SCAN", "starting_structure": "a calculated one from the Alexandria database"}, "ground_state": {"method": "r²SCAN", "program": "dft", "energy_above_hull_meV_per_atom": 26, "magnetic_order": "ferromagnetic"}, "notes_on_the_results": {"notes": ["No barrier is given, since in the learned potential PET-OMat the extra Rh takes a site of Ni and pushes that atom out, which would then move on in its place.", "The interstitial can rest in several forms. The lowest turned up only along one of the paths, and is at (0.50, 0.50, 0.50), with 12 Rh at 2.65 to 2.71 Å and 3 Ni at 3.46 to 3.76 Å (1 atom of Ni has moved 3.5 Å). Form A, which is 0.08 eV higher, is at (0.00, 0.00, 0.00), with 1 Ni at 2.29 Å and 12 Rh at 2.57 to 2.99 Å (1 atom of Ni has moved 2.1 Å). Form B, which is 1.68 eV higher, is at (0.00, 0.00, 0.50), with 2 Ni at 2.26 Å and 4 Rh at 2.32 Å.", "Energies are counted from the interstitial's lowest form. The interstitial's lowest hops are one from form A to form B, in which 2 atoms move together, by 2.66 and 1.86 Å, with its saddle at 1.72 eV; one from form A to form B, of 1.74 Å along c, at 1.75 eV; one from form A to form A, of 4.60 Å along ⟨111⟩, at 1.92 eV; one from form B to form B, in which 2 atoms move together, by 4.21 and 1.87 Å, at 2.44 eV; one from form A to form A, in which 2 atoms move together, by 3.77 and 2.54 Å, at 3.03 eV. Of 12 candidate hops, 10 were followed to a saddle, and 4 of those proved to be several hops in a row.", "As the potential relaxes them, without DFT, the hops that it followed to a saddle cross the crystal in the ab plane at 1.72 eV, which fails a check and may be far off. That figure doesn't count as a value. Every barrier, place, length and energy here, but the perfect crystal's, comes from structures that the learned potential relaxed and DFT didn't."]}, "run_times": {"this_property": ["The learned potential PET-OMat, relaxations and nudged elastic bands for an interstitial's hops, then single points of the smaller cell in MACE-MPA-0 (81 atoms, at least 10 paths, minima and saddles relaxed again with 321 atoms): 3.0 h on 16 vCPUs (Intel Xeon)."]}}